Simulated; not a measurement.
{"material": "amorphous SiO₂/largely crystalline HfO₂ with an oxide layer of 50% Ce and 50% Ti", "family": "dipole layers between amorphous silica and largely crystalline hafnia", "design": {"dopant": "Ti", "codopant": "Ce", "share": 50}, "added_cations_1e14_per_cm2": {"Ce": 3.63, "Ti": 3.63}, "method": "Learned potentials made this structure. NEP89 quenched the two films, and PET-MAD relaxed them, and then, with every mass set to 25 u, melted the middle of the stack at 5000 K, held it at 3200 K for 4.5 ps, cooled it to 1400 K in 9 ps and then to 100 K, and relaxed it. r²SCAN at 500 eV (PAW, Γ point, dipole correction) then relaxed it for up to 12 steps, towards 0.12 eV/Å. Atoms tagged 0 stayed where the potentials put them, and those tagged 2 moved as one body. The undoped stacks' and crystalline oxides' values were calculated beforehand in the DFT code, with the same PAW files. A threshold shift is the vacuum step of a blank, which is the same stack with a layer of HfO₂, less this stack's.", "check_against_measurements": "This method missed its check: for six elements, differences between mean shifts were 0.32 V off, where 0.25 was allowed and predicting no change gives 0.44. That supports a large change's direction, and not its size. The other quantities are unchecked. No measured shift was compared for Ce. Measured with Ti alone, in other stacks: about +0.25 V for 1 nm of its oxide (Maeng et al., Applied Physics Letters 96, 082905, 2010).", "limits": "There is no silicon channel, gate metal or fixed charge, and the layer was put at the interface by hand. The potentials have no explicit long-range electrostatics. PET-MAD's energies favour large dipoles more than r²SCAN's do, so it probably exaggerates differences between layers. The slab's free faces can set its gap. The melt's height is fixed by an assumed volume for each oxide, which the added thickness mostly repeats.", "note": "This is one small glass. Its step scatters from glass to glass by 0.6 to 1.2 V, depending on the layer, so only the mean of many is a prediction. A state's shares are as the DFT code divides it among the atoms, and another division would give other shares.", "zero_of_the_shifts": "The blank only adds HfO₂ to HfO₂, which should shift nothing, yet its vacuum step lies 0.26 ± 0.05 V from that of the stack with no layer, for an unknown cause. So the zero of these shifts is unsure by about that much, and those from the blank were mostly more negative than the measured ones.", "threshold_shift_of_all_cells_V": {"mean": -0.348, "standard_error": 0.055, "cells": 124, "mean_from_the_stack_with_no_layer": -0.085}, "r2SCAN": {"vacuum_step_hafnia_less_silica_eV": -1.487, "slab_gap_eV": 1.36, "highest_filled_state_shares": {"O": 0.96, "Si": 0.03, "Hf": 0.0, "Ce": 0.0, "Ti": 0.0}, "lowest_empty_state_shares": {"O": 0.04, "Si": 0.0, "Hf": 0.0, "Ce": 0.96, "Ti": 0.0}, "threshold_shift_V": -0.335, "largest_force_left_eV_per_angstrom": 0.077, "dopants": {"Ce": {"effective_coordination_number": 5.88, "oxygen_bond_angstrom": 2.277, "share_of_its_oxygens_on_Si": 0.19, "share_of_its_oxygens_on_Hf": 0.77}, "Ti": {"effective_coordination_number": 4.23, "oxygen_bond_angstrom": 1.884, "share_of_its_oxygens_on_Si": 0.21, "share_of_its_oxygens_on_Hf": 0.68}}, "Si_O_Si_bridges": 43, "oxygens_on_one_Si": 11, "O_O_bonds": 0}, "structure_from_the_learned_potentials": {"cell_angstrom": [10.5, 10.5, 29.0], "elements": "O O Si O O O O O O Si Si Si Si O O Si O Si O O O Si Si O O Si O O Si O O O O Si O Si Si O O Si O O O O O O O O Si O O O Si O O O O Si Si Si Si O Si Si O O O O O Si O O Hf O O Hf O Hf Hf O O O Hf Hf O O Hf O Hf O Hf O O O Hf O Hf O O O O O Hf O O O O O O O O O O O O O O O O Hf O O Hf Hf O O O Hf O O Hf Hf O O O Hf O O Hf Hf O Hf Hf Hf O Ce Ti O O O O O O O Ti Ce Ti Ce O O O Ce O Ti O O O O", "tags": "110010010100100011101110111010101001111001101001011001010110000100111010212121212121211122222212111112212222111211112111111211222211222212212122111111111111111111111111", "positions_angstrom": [[9.559, 5.387, 13.686], [4.294, 8.565, 9.854], [0.344, 5.976, 6.167], [9.718, 9.804, 5.356], [5.365, 1.732, 9.819], [4.152, 6.838, 7.854], [7.251, 0.693, 5.24], [6.922, 6.211, 11.61], [0.529, 8.757, 7.474], [6.769, 10.248, 11.367], [0.458, 9.596, 8.846], [3.5, 6.407, 6.427], [4.684, 4.156, 13.895], [6.832, 5.11, 6.717], [0.654, 3.058, 7.899], [5.507, 4.121, 6.586], [6.937, 10.196, 9.751], [9.741, 9.656, 11.565], [7.767, 5.487, 9.118], [6.113, 8.684, 7.86], [2.941, 2.126, 8.609], [4.32, 2.78, 9.159], [7.651, 5.076, 10.699], [4.323, 5.068, 5.97], [0.292, 0.33, 11.991], [3.057, 9.111, 10.761], [9.668, 0.029, 16.898], [5.189, 3.599, 8.094], [1.344, 2.017, 8.91], [5.562, 2.706, 5.714], [4.167, 0.422, 14.842], [8.28, 10.356, 7.443], [2.158, 2.005, 13.024], [6.818, 10.139, 8.126], [4.544, 0.043, 5.324], [5.62, 2.709, 11.165], [1.993, 5.377, 13.528], [6.015, 8.999, 12.097], [9.779, 9.352, 9.946], [5.759, 1.071, 5.877], [3.595, 9.379, 7.474], [6.011, 4.989, 14.191], [6.017, 1.099, 11.995], [9.48, 6.137, 7.097], [1.622, 6.92, 13.999], [8.721, 3.647, 7.447], [3.735, 7.748, 5.465], [1.782, 9.212, 9.768], [0.486, 8.895, 5.84], [9.211, 4.876, 11.133], [10.018, 8.282, 12.423], [1.92, 6.02, 6.645], [4.563, 8.34, 8.278], [6.949, 3.622, 10.993], [1.916, 9.595, 5.395], [4.263, 3.632, 10.554], [0.292, 7.362, 5.271], [2.627, 8.213, 13.619], [0.835, 1.857, 12.041], [8.717, 0.44, 5.972], [3.476, 9.358, 5.846], [0.119, 4.393, 5.688], [10.071, 3.192, 6.682], [10.11, 4.52, 12.404], [9.642, 1.796, 5.97], [0.574, 0.648, 8.47], [2.828, 8.067, 12.006], [3.416, 10.499, 11.514], [6.913, 6.25, 16.434], [8.234, 5.179, 7.584], [3.158, 8.47, 19.651], [5.866, 0.78, 7.473], [6.63, 5.885, 22.233], [4.968, 2.97, 12.776], [4.882, 6.998, 21.942], [8.652, 3.911, 19.678], [6.629, 4.512, 23.706], [4.948, 4.236, 19.608], [1.383, 3.221, 23.334], [10.047, 8.791, 15.196], [3.132, 4.512, 23.704], [2.015, 2.918, 17.226], [8.382, 8.472, 23.329], [3.979, 1.095, 13.046], [1.384, 9.727, 21.747], [8.552, 1.96, 18.592], [10.342, 1.931, 17.469], [10.154, 5.539, 20.122], [3.13, 5.885, 22.231], [3.131, 9.762, 23.705], [10.132, 0.638, 22.229], [10.131, 4.515, 23.706], [3.132, 2.071, 23.76], [6.632, 7.321, 23.758], [4.944, 9.556, 19.525], [1.383, 4.476, 21.75], [4.59, 9.408, 16.061], [0.066, 3.059, 19.261], [3.892, 3.204, 14.979], [3.596, 5.26, 13.326], [7.15, 0.035, 17.442], [8.38, 4.476, 21.751], [8.382, 3.221, 23.333], [6.617, 8.42, 19.714], [10.132, 2.073, 23.758], [3.131, 7.321, 23.756], [4.882, 1.75, 21.943], [10.132, 7.324, 23.757], [4.854, 5.586, 18.121], [0.53, 8.149, 18.623], [8.379, 8.044, 17.842], [8.38, 9.726, 21.745], [8.473, 5.316, 18.239], [10.222, 0.199, 20.116], [1.153, 5.047, 12.193], [3.06, 3.184, 19.806], [8.381, 7.001, 21.942], [3.115, 5.718, 20.09], [6.513, 5.702, 20.114], [6.618, 6.775, 18.379], [3.144, 0.454, 20.098], [6.756, 3.24, 19.575], [1.07, 9.887, 15.965], [6.631, 0.636, 22.233], [6.443, 0.493, 20.038], [1.27, 5.639, 18.029], [10.131, 9.764, 23.699], [1.383, 8.472, 23.33], [4.881, 9.723, 21.748], [1.383, 1.753, 21.942], [1.42, 9.663, 19.615], [1.446, 4.462, 19.68], [4.882, 4.474, 21.748], [6.632, 2.071, 23.759], [6.632, 9.762, 23.704], [4.882, 8.469, 23.332], [5.067, 8.147, 17.77], [8.381, 1.752, 21.942], [3.131, 0.636, 22.234], [8.201, 9.139, 16.164], [1.381, 7.001, 21.941], [3.203, 1.693, 18.439], [10.131, 5.887, 22.234], [4.882, 3.22, 23.331], [4.908, 2.682, 18.164], [8.144, 4.757, 15.827], [2.106, 2.869, 15.38], [9.705, 3.359, 16.328], [1.514, 0.421, 17.981], [8.286, 10.228, 11.957], [1.137, 2.291, 10.492], [1.889, 9.537, 14.117], [10.217, 2.904, 12.62], [4.072, 8.034, 14.377], [9.825, 7.332, 13.976], [3.071, 6.968, 18.113], [6.703, 1.937, 17.946], [6.111, 7.266, 13.312], [7.012, 2.915, 16.557], [2.631, 8.712, 16.618], [9.906, 6.423, 16.285], [8.266, 9.956, 19.354], [1.487, 4.417, 14.736], [10.059, 6.573, 18.006], [8.101, 7.523, 14.318], [4.436, 0.14, 17.8], [1.029, 1.348, 15.504], [6.396, 9.078, 15.3]]}, "structure_after_r2SCAN": {"cell_angstrom": [10.5, 10.5, 29.0], "elements": "O O Si O O O O O O Si Si Si Si O O Si O Si O O O Si Si O O Si O O Si O O O O Si O Si Si O O Si O O O O O O O O Si O O O Si O O O O Si Si Si Si O Si Si O O O O O Si O O Hf O O Hf O Hf Hf O O O Hf Hf O O Hf O Hf O Hf O O O Hf O Hf O O O O O Hf O O O O O O O O O O O O O O O O Hf O O Hf Hf O O O Hf O O Hf Hf O O O Hf O O Hf Hf O Hf Hf Hf O Ce Ti O O O O O O O Ti Ce Ti Ce O O O Ce O Ti O O O O", "tags": "110010010100100011101110111010101001111001101001011001010110000100111010212121212121211122222212111112212222111211112111111211222211222212212122111111111111111111111111", "positions_angstrom": [[9.531, 5.337, 13.468], [4.322, 8.555, 9.841], [0.344, 5.976, 6.167], [9.718, 9.804, 5.356], [5.306, 1.697, 9.809], [4.152, 6.838, 7.854], [7.251, 0.693, 5.24], [7.022, 6.176, 11.575], [0.529, 8.757, 7.474], [6.789, 10.217, 11.347], [0.458, 9.596, 8.846], [3.5, 6.407, 6.427], [4.666, 4.123, 13.777], [6.832, 5.11, 6.717], [0.654, 3.058, 7.899], [5.507, 4.121, 6.586], [6.972, 10.22, 9.74], [9.76, 9.626, 11.514], [7.723, 5.514, 9.082], [6.113, 8.684, 7.86], [2.95, 2.111, 8.55], [4.301, 2.779, 9.135], [7.672, 5.033, 10.631], [4.323, 5.068, 5.97], [0.29, 0.317, 11.94], [3.052, 9.066, 10.693], [9.643, -0.032, 16.627], [5.189, 3.599, 8.094], [1.363, 2.007, 8.872], [5.562, 2.706, 5.714], [4.163, 0.47, 14.745], [8.28, 10.356, 7.443], [2.186, 2.003, 12.959], [6.818, 10.139, 8.126], [4.544, 0.043, 5.324], [5.613, 2.694, 11.112], [2.014, 5.361, 13.335], [5.984, 8.979, 12.016], [9.751, 9.357, 9.901], [5.759, 1.071, 5.877], [3.595, 9.379, 7.474], [6.029, 4.898, 14.02], [6.052, 1.078, 11.959], [9.48, 6.137, 7.097], [1.646, 6.888, 13.857], [8.721, 3.647, 7.447], [3.735, 7.748, 5.465], [1.766, 9.164, 9.738], [0.486, 8.895, 5.84], [9.252, 4.764, 10.934], [10.14, 8.234, 12.281], [1.92, 6.02, 6.645], [4.563, 8.34, 8.278], [6.951, 3.596, 10.952], [1.916, 9.595, 5.395], [4.275, 3.654, 10.511], [0.292, 7.362, 5.271], [2.663, 8.166, 13.476], [0.861, 1.828, 11.977], [8.717, 0.44, 5.972], [3.476, 9.358, 5.846], [0.119, 4.393, 5.688], [10.071, 3.192, 6.682], [10.143, 4.478, 12.221], [9.642, 1.796, 5.97], [0.574, 0.648, 8.47], [2.859, 7.971, 11.884], [3.382, 10.463, 11.422], [6.913, 6.315, 16.023], [8.234, 5.179, 7.584], [3.153, 8.378, 19.299], [5.866, 0.78, 7.473], [6.623, 5.816, 21.835], [4.934, 2.91, 12.699], [4.874, 6.93, 21.544], [8.586, 3.871, 19.291], [6.621, 4.443, 23.307], [4.924, 4.186, 19.218], [1.375, 3.152, 22.935], [10.137, 8.73, 14.982], [3.125, 4.444, 23.306], [1.931, 2.882, 16.989], [8.374, 8.403, 22.931], [3.997, 1.033, 12.922], [1.376, 9.658, 21.348], [8.49, 1.891, 18.238], [10.303, 1.875, 17.16], [10.143, 5.502, 19.703], [3.122, 5.816, 21.832], [3.123, 9.693, 23.307], [10.124, 0.57, 21.831], [10.124, 4.446, 23.308], [3.124, 2.002, 23.361], [6.624, 7.252, 23.36], [4.946, 9.462, 19.201], [1.375, 4.407, 21.351], [4.652, 9.384, 15.832], [-0.007, 3.003, 18.948], [3.852, 3.264, 14.9], [3.616, 5.242, 13.17], [7.103, -0.045, 17.041], [8.372, 4.408, 21.352], [8.374, 3.152, 22.934], [6.64, 8.346, 19.36], [10.124, 2.004, 23.359], [3.123, 7.252, 23.357], [4.874, 1.681, 21.544], [10.124, 7.255, 23.359], [4.876, 5.535, 17.729], [0.53, 8.1, 18.217], [8.4, 8.005, 17.486], [8.372, 9.657, 21.347], [8.429, 5.276, 17.838], [10.224, 0.125, 19.708], [1.171, 5.044, 12.001], [3.051, 3.106, 19.48], [8.373, 6.932, 21.543], [3.104, 5.634, 19.671], [6.541, 5.61, 19.719], [6.644, 6.731, 18.005], [3.129, 0.374, 19.732], [6.708, 3.155, 19.198], [1.099, 9.868, 15.733], [6.623, 0.567, 21.834], [6.428, 0.428, 19.65], [1.264, 5.588, 17.644], [10.123, 9.696, 23.3], [1.375, 8.403, 22.931], [4.873, 9.654, 21.35], [1.375, 1.684, 21.544], [1.438, 9.576, 19.249], [1.427, 4.374, 19.274], [4.875, 4.405, 21.349], [6.624, 2.002, 23.36], [6.624, 9.694, 23.306], [4.874, 8.4, 22.933], [5.075, 8.088, 17.455], [8.373, 1.683, 21.543], [3.123, 0.567, 21.835], [8.231, 9.089, 15.809], [1.373, 6.932, 21.542], [3.197, 1.641, 18.11], [10.123, 5.818, 21.835], [4.875, 3.151, 22.933], [4.862, 2.663, 17.771], [8.104, 4.694, 15.473], [2.054, 2.844, 15.128], [9.667, 3.313, 16.041], [1.528, 0.365, 17.646], [8.298, 10.143, 11.969], [1.2, 2.281, 10.457], [1.981, 9.536, 13.91], [10.245, 2.884, 12.533], [4.095, 7.97, 14.238], [9.898, 7.26, 13.816], [3.079, 6.895, 17.727], [6.643, 1.864, 17.576], [6.146, 7.234, 13.241], [6.982, 2.84, 16.192], [2.672, 8.694, 16.372], [9.902, 6.362, 15.911], [8.269, 9.921, 18.963], [1.458, 4.413, 14.522], [10.059, 6.518, 17.644], [8.179, 7.578, 14.072], [4.47, 0.103, 17.531], [0.969, 1.316, 15.251], [6.397, 9.025, 14.943]]}, "run_times": ["melt and quench of 2 cells with the learned potential PET-MAD, 64 runs (168 atoms): 2,435 to 5,540 s each on 4 vCPUs (AMD EPYC, Intel Xeon).", "r²SCAN relaxation, 128 runs (168 atoms): 388 to 6,854 s each on 16 vCPUs (AMD EPYC, Intel Xeon).", "HSE06 single point, 3 runs (168 atoms): 588 to 840 s each on 16 vCPUs (AMD EPYC)."]}